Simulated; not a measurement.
{"formula": "MgPd2", "space_group": "Pnma", "property": "vacancy", "of": {"defect": "Pd vacancy", "site": ["Pd", "4c", 0.1571, 0.25, 0.4272], "charge": 0}, "method": {"name": "r²SCAN supercell, relaxed in a fixed cell", "program": "dft", "known_error": "In 25 pure metals the vacancy's energy was 0.3 eV from the measured one on average and up to 1.1 eV off; no alloy or metallic compound was checked, and of magnetic compounds only two oxides, whose O vacancies were 0.3 and 0.9 eV too high."}, "notes": ["It is in a supercell of 48 atoms that repeats every 9.8 Å.", "In the compound the chemical potential of Pd is at most its element's, and wherever it is lower, the vacancy costs less by as much.", "An element's sites are numbered in the order in which the structure lists them."], "structure": {"cell": {"a": 5.47, "b": 4.146, "c": 8.089}, "sites": [["Mg", "4c", 0.1664, 0.25, 0.0979], ["Pd", "4c", 0.0694, 0.25, 0.7643], ["Pd", "4c", 0.1571, 0.25, 0.4272]], "relaxed_in": "r²SCAN", "starting_structure": "a calculated one from the Materials Project"}, "values": {"formation_energy_with_its_atom_put_in_its_element_eV": 1.25, "the_same_with_no_atom_moved_eV": 1.4, "element_as": "fcc Pd (space group Fm-3m, ferromagnetic in r²SCAN, unlike the real metal; the moments lower that metal by about 10 meV per Pd atom)", "change_of_net_moment_muB": 0.0}, "ground_state": {"method": "r²SCAN", "program": "dft", "energy_above_hull_meV_per_atom": 0, "magnetic_order": "none"}, "notes_on_the_results": {"notes": ["Of the sites that DFT relaxed, the cheapest is Pd2.", "Relaxing moves the nearest atoms: 5 Mg by between 0.19 Å inwards and 0.06 Å outwards; 7 Pd by between 0.08 Å inwards and 0.09 Å outwards.", "A learned potential (PET-OMat) gave DFT its first guesses, and found no other low minimum by pushing the atoms around this vacancy. Also relaxed: Pd1, 0.23 eV higher (its largest move is Mg's 0.11 Å). That comparison is only on the relaxation's coarser k-points."]}, "run_times": {"this_property": ["The learned potential PET-OMat, relaxations of a supercell with a vacancy (47 atoms, 2 defect positions): 28 s on 16 vCPUs (AMD EPYC).", "r²SCAN relaxation in a fixed cell, 3 runs (3×3×3 k-mesh, 4 steps): from 42 s to 49 s (both of those: 47 atoms) on 16 vCPUs (AMD EPYC), summing to 2.3 min.", "r²SCAN single point, 8 runs: from 17 s (12 atoms, 864 k-points) to 2.2 min (47 atoms, 6×6×6 k-mesh) on 16 vCPUs (AMD EPYC), summing to 7.9 min.", "r²SCAN single point (12 atoms, 108 k-points): 13 s on 4 vCPUs (Intel Xeon).", "Together these used 2.9 vCPU-hours.", "Its runs, timed or not, include those on the perfect crystal, but not any shared ones behind its element's energy."]}}